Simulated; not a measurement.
{"formula": "Mn2As2O7", "space_group": "C2/m", "property": "surface energy and band edges", "of": {"face": "(0 0 1)", "termination": "half a plane of Mn, with 2 O at 1.01 Å beneath it as cut"}, "method": {"name": "r²SCAN+U (U = 1.7 eV on Mn) on a slab, with HSE06 for the band edges that are marked so", "program": "dft", "known_error": "Magnets with a gap are untested, and on ten faces of other crystals ionisation energies were on average 0.8 eV too low in r²SCAN and 0.4 eV off in HSE06, and up to 1.7 and 1.1 too low. No slab in those tests had a U."}, "notes": ["The slab was started in the crystal's magnetic order, and no other was tried at the face.", "The moments are sizes, for each element's outermost atoms, however deep those lie. Each is within a sphere whose radius is about 0.4 of its atom's shortest bond, so a change in that bond at the face changes the value by that alone.", "The cut leaves half of one plane on each side, and a face that ends in a whole plane can have very different values.", "The cut breaks 20.2 Mn–O (2.13 to 2.28 Å) bonds per nm², for the two new faces together.", "With a U, the d or f electrons at a face may have several states, and no other was sought.", "The slab is bare and stoichiometric. A learned potential (PET-OMat) chose its cut and starting positions, from which r²SCAN+U relaxed it, with its middle held. A reconstruction may have been missed.", "The remaining notes are on the crystal's structure and ground state.", "In our tests on oxides of divalent Mn or Ni, the gap in r²SCAN with a U was mostly too narrow, by up to 1.8 eV.", "r²SCAN+U can choose the wrong magnetic order, or give one to a crystal that really has none."], "caution": "Some of these results are doubtful; see the notes after them.", "values": {"surface_energy_J_per_m2": 0.7, "ionisation_energy_eV": 6.47, "electron_affinity_eV": 4.06, "ionisation_energy_hse06_eV": 7.16, "electron_affinity_hse06_eV": 3.68, "gap_at_face_eV": 2.41, "tensile_surface_stress_averaged_over_directions_N_per_m": -0.7, "outer_atoms_move_out_from_slab_middle_A": {"Mn": {"least": -1.34, "greatest": -1.15}}, "moment_within_spheres_of_topmost_atoms_μB": {"Mn": 3.99}, "their_moment_within_spheres_in_the_crystal_μB": {"Mn": 4.24}}, "structure": {"cell": {"a": 6.78, "b": 8.774, "c": 4.822, "beta": 102.72}, "sites": [["Mn", "4g", 0, 0.3069, 0], ["As", "4i", 0.2308, 0, 0.4055], ["O", "2c", 0, 0, 0.5], ["O", "4i", 0.3949, 0, 0.7213], ["O", "8j", 0.2346, 0.1592, 0.2149]], "relaxed_in": "r²SCAN+U (U = 1.7 eV on Mn)", "starting_structure": "a measured one from the Crystallography Open Database", "slab": {"atoms": 132, "thickness_A": 28.2, "surface_cell": {"a": 6.78, "b": 8.77, "gamma": 90.0}}}, "ground_state": {"method": "r²SCAN+U", "program": "dft", "energy_above_hull_meV_per_atom": 0, "magnetic_order": "antiferromagnetic"}, "notes_on_the_results": {"notes": ["Relaxing forms new As–O bonds of 1.75 Å.", "It moves Mn atoms by up to 1.5 Å, so the values are of a face that has rearranged, and may no longer end as it was cut.", "Relaxed in a learned potential, the crystal itself gains a little by distorting, which may have lowered this surface energy by up to 0.03 J/m².", "The remaining notes are on the crystal's structure and ground state.", "In rougher runs, whose k-points may differ, another magnetic order lies only 1.4 meV per Mn above the one that is given, and has a gap in r²SCAN+U that is about 0.3 eV narrower."]}, "run_times": {"this_property": ["The learned potential PET-OMat, first guess at the structure, which DFT may not use (22 atoms): 16 s on 4 vCPUs (AMD EPYC).", "The learned potential PET-OMat, screening and relaxations of candidate slabs, 4 runs: from 2.2 min (at most 96 atoms, 1 face) to 10 min (at most 96 atoms, 10 faces) on 16 vCPUs (AMD EPYC), summing to 24 min.", "r²SCAN+U relaxation in a fixed cell, 6 runs (6 k-points, spin-polarised, cell with vacuum): from 42 s (44 atoms, 5 steps) to 6.4 min (132 atoms, 11 steps) on 16 vCPUs (AMD EPYC), summing to 13 min.", "r²SCAN+U single point, 12 runs (spin-polarised): from 11 s (22 atoms, 54 k-points) to 3.0 min (132 atoms, 9 k-points, cell with vacuum) on 16 vCPUs (AMD EPYC), summing to 9.6 min.", "r²SCAN+U single point with band energies, 3 runs (spin-polarised, cell with vacuum): from 2.1 min (110 atoms, 9 k-points, bands at 17 k-points) to 5.4 min (132 atoms, 9 k-points, bands at 16 k-points) on 16 vCPUs (AMD EPYC), summing to 9.7 min.", "r²SCAN+U single point with band energies (22 atoms, 30 k-points, bands at 1 k-point, spin-polarised): 23 s on 4 vCPUs (AMD EPYC).", "HSE06 single point (22 atoms, 30 k-points, spin-polarised): 35 s on 16 vCPUs (AMD EPYC).", "HSE06 single point, 3 runs (spin-polarised, cell with vacuum): from 2.4 min (44 atoms, 6 k-points) to 5.2 min (88 atoms, 4 k-points) on 16 vCPUs (AMD EPYC), summing to 10 min.", "Together these used 18 vCPU-hours.", "These runs were for 3 cuts of its faces together."]}}